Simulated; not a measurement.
{"step": "BBr* → B* + Br*", "face": "W(110)", "about": "Part of a network of reactions for the thermal atomic layer deposition of W on itself. The slab was cut from the crystal at rev-vdW-DF2's lattice (a = 3.172 Å), and is 6.7 Å thick, with its lowest 50% of atoms held. In rev-vdW-DF2's tests of this slab with Cl, CO and an adatom, a finer k-mesh than the energies' moved an energy of adsorption by up to 0.04 eV (2.1%), a wider cell (where the site was the same) by 0.010 eV (0.5%), and more held layers by 0.02 eV (0.8%), where the percentages are of those energies' mean size.", "method": "Plane-wave PAW DFT in our DFT code. rev-vdW-DF2 made the structures and vibrations, from starts that learned potentials proposed, and r²SCAN+rVV10, optB88-vdW and RPBE are single points on those structures. optB88-vdW is close kin to rev-vdW-DF2, so their agreement shows little, and RPBE has no dispersion, so it binds large fragments too weakly. A star marks what is adsorbed. Each fragment is alone in its cell on a clean face, where a film that grows is crowded and rough. Energies are electronic, with no zero-point energy unless they say so. The slab is W64, with its lowest 32 atoms held, in a cell of 1.14 nm² by 22.5 Å, with a dipole correction. Its k-mesh is 3×3 for structures and 3×3 for energies, which are extrapolated from a Gaussian smearing of 0.2 eV. Each energy had a search for lower electronic states. rev-vdW-DF2's also tested for a magnet, and the other methods have spin only where it found one. Wavenumbers are with the slab held still, so by the reduced mass the stretch of a bond to one of its atoms is too low, by up to about half where that atom is much the lighter. Reactants and products are each at their lowest found, and apart, from runs that aren't among those timed here. Atoms count as bonded within 1.22 times the sum of their covalent radii plus 0.1 Å, and hollows of different stacking aren't told apart.", "search": "The learned potential PET-MAD began 18 scans and 40 guesses with the bonds half made, and refined the lowest, which it also tried at 24 other places. Another learned potential climbed from 32 copies of the lowest tops. DFT tried 2 of the lowest paths, and a lower one may exist. Moves between sites and conformers are taken to be faster than the step. One calculator jumped between all these structures, which is the likely cause of any warning on its trajectory's energy.", "known_errors": ["Against 15 barriers of small molecules on Ru, Rh, Ir and NiAl, derived from measurements (three are those of functionals that match molecular beams, one of them RPBE), the mean absolute error was 0.41 eV (46% of the mean size) in rev-vdW-DF2, 0.50 (55%) in r²SCAN+rVV10, 0.35 (39%) in optB88-vdW and 0.16 (18%) in RPBE. On average rev-vdW-DF2 put the 7 from the gas 0.56 eV (77%) too low, the 5 splittings on the surface 0.29 eV (31%) too low and the 3 recombinations 0.28 eV (22%) too high. In rev-vdW-DF2, 29 differences between them of over 0.2 eV (0.87 on average) were 58% off, and 86% had the right sign. So rev-vdW-DF2 missed our pass mark (0.2 eV and 25%, with differences under 50% off and 85% right in sign). RPBE met it. Trends between faces are barely tested. No measured case had a halogen, a precursor or a large ligand, or was on Mo or a silicide.", "A random 162 steps were searched again on PET-MAD alone, about three times as hard and from another seed. In rev-vdW-DF2 its top was over 0.1 eV lower (about 14% of a typical barrier) in 24, and that much higher in 11. Only 10 of the lower ones were converged saddles that lead to the products, and those were at most 0.5 eV lower.", "As a test of the program alone, VASP made r²SCAN+rVV10 single points on the same structures for 1099 steps of smaller fragments without spin. Its barriers differed from our DFT code's by a mean 0.004 eV (0.6% of their mean size), and by at most 0.03."], "outcome": "The top is a saddle that was converged on DFT's forces, with a negative curvature along its mode. DFT relaxations from its two sides gave the structures before and after it. Those could stop at 0.05 eV/Å, so either may be a shelf and no true minimum.", "top_above_the_reactants_eV": {"rev-vdW-DF2": 0.2, "r²SCAN+rVV10": 0.12, "optB88-vdW": 0.27, "RPBE": 0.43, "range": "0.31 eV, 122% of their mean size (0.15 eV without RPBE)"}, "reaction_energy_eV": {"rev-vdW-DF2": -0.76, "r²SCAN+rVV10": -0.97, "optB88-vdW": -0.71, "RPBE": -0.52, "range": "0.45 eV, 61% of their mean size (0.26 eV without RPBE)", "signs": "agree"}, "rates": {"about": "By transition-state theory, at kT/h over the highest in free energy of the top and the two sides, with no tunnelling, diffusion or count of equivalent paths. Where two fragments meet, a constant is per site, and is to be multiplied by both coverages. The adsorbate's atoms vibrate harmonically on a rigid slab, with imaginary modes and those under 50 cm⁻¹ raised to that, which understates the entropy of what is loosely bound.", "°C": [200, 300, 400], "forward": {"rev-vdW-DF2_zero_point_change_to_the_top_eV": -0.01, "rev-vdW-DF2_prefactor_over_the_top_at_300_°C_per_s": "1.4e+12", "log10_rate_constant_per_s": {"rev-vdW-DF2": [10.1, 10.4, 10.7], "r²SCAN+rVV10": [11.0, 11.2, 11.4], "optB88-vdW": [9.4, 9.9, 10.2], "RPBE": [7.7, 8.5, 9.0], "range": [3.3, 2.7, 2.4], "range_without_RPBE": [1.6, 1.3, 1.2]}}, "backward": {"rev-vdW-DF2_zero_point_change_to_the_top_eV": -0.02, "rev-vdW-DF2_prefactor_over_the_top_at_300_°C_per_s": "4.5e+12", "log10_rate_constant_per_s": {"rev-vdW-DF2": [2.5, 4.3, 5.5], "r²SCAN+rVV10": [1.3, 3.3, 4.7], "optB88-vdW": [2.4, 4.2, 5.5], "RPBE": [2.7, 4.5, 5.7], "range": [1.4, 1.2, 1.0], "range_without_RPBE": [1.2, 1.0, 0.8]}}}, "in_rev-vdW-DF2": {"apart": {"BBr*": "B to 4 W", "B*": "B to 4 W", "Br*": "Br to 3 W"}, "along_the_path": {"before": {"eV_against_the_top_on_the_structures_mesh": -0.21, "parting_B1–Br2_Å": 1.98, "bonded": "B to 4 W; Br to 1 W"}, "top": {"eV_against_the_top_on_the_structures_mesh": 0.0, "parting_B1–Br2_Å": 2.32, "bonded": "B to 4 W; Br to 3 W"}, "after": {"eV_against_the_top_on_the_structures_mesh": -0.94, "parting_B1–Br2_Å": 3.63, "bonded": "B to 4 W; Br to 3 W"}}, "at_the_top": {"bonds_to_the_slab_Å": {"B1–W(s)": [2.1, 2.15, 2.37, 2.64], "Br2–W(s)": [2.77, 2.81, 3.15]}, "own_bonds_Å": {"B1–Br2": 2.32}, "bader_charge_e": -0.94, "bader_charges_e": {"B1": -0.55, "Br2": -0.39}, "work_function_eV": {"clean": 5.02, "with_it": 4.88}, "d_band_centre_of_the_bonded_atoms_when_clean_eV": 0.0, "largest_move_of_a_slab_atom_Å": 0.12, "wavenumbers_cm-1": "94i 62 131 238 479 574", "structure_Å": "B1 0.00 0.00 1.27; Br2 -2.02 -0.27 2.38; W(s) 0.83 1.45 -0.01; W(s) 1.65 -1.22 0.09; W(s) -1.94 1.33 0.07; W(s) -1.09 -1.36 0.00; W(s) -3.85 -1.24 0.01"}}, "run_times": ["a search for a fragment's poses with the learned potential PET-MAD (66 atoms): 64 s on 16 vCPUs (AMD EPYC).", "a search for a step's saddles with the learned potential PET-MAD (66 atoms): 463 s on 16 vCPUs (AMD EPYC).", "rev-vdW-DF2 search for a saddle and its ends in our DFT code, with the learned potential PET-MAD choosing the steps (66 atoms): 914 s on 16 vCPUs (AMD EPYC).", "rev-vdW-DF2 relaxation of a slab in our DFT code (64 atoms): 78 s on 16 vCPUs (Intel Xeon).", "rev-vdW-DF2 single point on a slab in our DFT code, with a search for lower electronic states, 3 runs (64 to 66 atoms): 35 to 337 s each on 16 vCPUs (AMD EPYC, Intel Xeon).", "r²SCAN+rVV10 single point on a slab in our DFT code, with a search for lower electronic states, 2 runs (64 to 66 atoms): 122 to 196 s each on 16 vCPUs (AMD EPYC, Intel Xeon).", "optB88-vdW single point on a slab in our DFT code, with a search for lower electronic states, 2 runs (64 to 66 atoms): 44 to 75 s each on 16 vCPUs (AMD EPYC).", "RPBE single point on a slab in our DFT code, with a search for lower electronic states, 2 runs (64 to 66 atoms): 36 to 42 s each on 16 vCPUs (AMD EPYC).", "searches for saddles and their ends with a learned potential, and not DFT (66 atoms): 11 s on one shared H100.", "rev-vdW-DF2 force constants of an adsorbate by finite differences in our DFT code (66 atoms): 304 s on 16 vCPUs (AMD EPYC)."]}